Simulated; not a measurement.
{"material": "amorphous SiO₂/largely crystalline HfO₂ with an oxide layer of 50% La and 50% Tm", "family": "dipole layers between amorphous silica and largely crystalline hafnia", "design": {"dopant": "La", "codopant": "Tm", "share": 50}, "added_cations_1e14_per_cm2": {"La": 3.63, "Tm": 3.63}, "method": "Learned potentials made this structure. NEP89 quenched the two films, and PET-MAD relaxed them, and then, with every mass set to 25 u, melted the middle of the stack at 5000 K, held it at 3200 K for 4.5 ps, cooled it to 1400 K in 9 ps and then to 100 K, and relaxed it. r²SCAN in our DFT code at 500 eV (PAW, Γ point, dipole correction) then relaxed it for up to 12 steps, towards 0.12 eV/Å. Atoms tagged 0 stayed where the potentials put them, and those tagged 2 moved as one body. The undoped stacks' and crystalline oxides' values were calculated beforehand in our DFT code, with the same PAW files. A threshold shift is the vacuum step of a blank, which is the same stack with a layer of HfO₂, less this stack's. The learned potential is poor for open 4f shells, so it melted Lu in place of Tm, and only the DFT relaxation tells the two apart. There Tm is trivalent, with its 4f electrons held in the core, so their levels are left out of the gap.", "check_against_measurements": "This method missed its check: for six elements, differences between mean shifts were 0.32 V off, where 0.25 was allowed and predicting no change gives 0.44. That supports a large change's direction, and not its size. The other quantities are unchecked. No measured shift was compared for Tm.", "limits": "There is no silicon channel, gate metal or fixed charge, and the layer was put at the interface by hand. The potentials have no explicit long-range electrostatics. PET-MAD's energies favour large dipoles more than r²SCAN's do, so it probably exaggerates differences between layers. The slab's free faces can set its gap. The melt's height is fixed by an assumed volume for each oxide, which the added thickness mostly repeats.", "note": "This is one small glass. Its step scatters from glass to glass by 0.6 to 1.2 V, depending on the layer, so only the mean of many is a prediction. A state's shares are as our DFT code divides it among the atoms, and another division would give other shares.", "caution": "Some of these results are doubtful; see the notes after them.", "zero_of_the_shifts": "The blank only adds HfO₂ to HfO₂, which should shift nothing, yet its vacuum step lies 0.26 ± 0.05 V from that of the stack with no layer, for an unknown cause. So the zero of these shifts is unsure by about that much, and those from the blank were mostly more negative than the measured ones.", "threshold_shift_of_all_cells_V": {"mean": -0.441, "standard_error": 0.075, "cells": 128, "mean_from_the_stack_with_no_layer": -0.177}, "r2SCAN": {"vacuum_step_hafnia_less_silica_eV": -2.032, "slab_gap_eV": 3.827, "highest_filled_state_shares": {"O": 0.94, "Si": 0.06, "Hf": 0.0, "Tm": 0.0, "La": 0.0}, "lowest_empty_state_shares": {"O": 0.39, "Si": 0.0, "Hf": 0.61, "Tm": 0.0, "La": 0.0}, "threshold_shift_V": 0.93, "largest_force_left_eV_per_angstrom": 0.081, "dopants": {"La": {"effective_coordination_number": 5.17, "oxygen_bond_angstrom": 2.434, "share_of_its_oxygens_on_Si": 0.55, "share_of_its_oxygens_on_Hf": 0.45}, "Tm": {"effective_coordination_number": 5.66, "oxygen_bond_angstrom": 2.234, "share_of_its_oxygens_on_Si": 0.52, "share_of_its_oxygens_on_Hf": 0.48}}, "Si_O_Si_bridges": 39, "oxygens_on_one_Si": 17, "O_O_bonds": 0}, "structure_from_the_learned_potentials": {"cell_angstrom": [10.5, 10.5, 29.0], "elements": "O Si O Si O O Si Si O Si O Si O O O O Si O O O O Si Si O O O Si O O O O O Si O O O O Si O O O O Si O O Si Si Si O O O Si O O Si O O O O O O Si Si O O O O O Si Si Si Si O O O O O Hf O Hf O Hf O O O O Hf O O O Hf O O O Hf Hf O O O O O Hf O O O Hf O O O O O Hf Hf Hf Hf Hf Hf O O Hf O O O O Hf Hf O Hf O O Hf O Hf O O O O Hf Hf Hf O O O O Tm Tm O La O O O O La Tm O O La O Tm O La O O O", "tags": "11000111100000111010100001100110101010001001010000001100100111111111110012121112111122121221121111122122122212211212212221221212222211112212121111111111111111111111", "positions_angstrom": [[1.266, 6.821, 14.177], [6.981, 1.212, 10.451], [5.775, 4.204, 5.324], [0.482, 7.724, 5.968], [7.397, 4.171, 7.334], [2.566, 3.65, 9.779], [4.918, 2.333, 12.471], [2.798, 6.472, 13.95], [8.355, 1.384, 11.4], [7.151, 4.893, 5.887], [1.87, 5.605, 8.203], [2.647, 4.184, 8.213], [4.549, 8.046, 6.225], [10.038, 4.964, 7.199], [6.95, 2.449, 9.408], [7.536, 5.224, 9.68], [6.487, 6.456, 9.541], [0.224, 9.252, 5.423], [7.539, 7.736, 9.554], [6.677, 8.81, 7.338], [5.674, 1.352, 11.378], [1.114, 0.074, 5.876], [10.056, 5.0, 5.568], [2.691, 8.866, 8.129], [0.391, 0.531, 7.244], [1.382, 4.394, 12.132], [2.056, 3.256, 11.269], [0.072, 7.45, 7.543], [1.223, 1.496, 5.095], [10.124, 5.947, 9.68], [9.04, 2.972, 14.105], [8.544, 4.627, 5.063], [2.861, 9.794, 9.425], [0.797, 4.043, 5.087], [0.747, 2.007, 11.526], [3.434, 2.932, 5.379], [5.519, 6.51, 10.78], [5.918, 7.465, 6.856], [4.088, 4.281, 7.478], [10.306, 6.548, 5.085], [3.86, 7.203, 14.925], [8.363, 1.619, 7.429], [0.286, 5.98, 8.224], [9.444, 3.61, 10.515], [2.669, 10.062, 5.929], [9.219, 1.707, 15.164], [9.507, 0.617, 8.051], [7.537, 9.067, 8.684], [5.611, 6.534, 8.149], [2.092, 7.518, 5.916], [8.942, 9.605, 8.156], [4.738, 3.371, 6.282], [6.957, 10.291, 9.654], [9.973, 1.19, 9.469], [7.131, 2.637, 7.819], [1.788, 3.089, 7.341], [3.268, 7.099, 12.507], [5.706, 2.26, 7.052], [6.842, 6.506, 5.919], [10.386, 0.645, 14.643], [2.697, 0.801, 9.481], [9.739, 2.066, 10.776], [3.173, 3.701, 15.227], [9.588, 6.547, 15.451], [3.287, 2.391, 12.031], [4.978, 9.038, 12.694], [5.291, 1.548, 13.875], [3.175, 8.869, 10.673], [3.448, 8.74, 12.291], [8.936, 5.165, 10.489], [1.808, 2.898, 5.703], [3.081, 8.616, 6.563], [0.198, 4.936, 18.304], [2.007, 9.029, 23.933], [5.79, 6.798, 16.812], [5.508, 9.027, 23.929], [3.527, 5.744, 18.057], [0.204, 6.349, 19.782], [6.906, 3.388, 19.069], [3.758, 2.63, 23.495], [0.22, 10.259, 18.333], [0.203, 1.222, 19.772], [2.201, 8.667, 16.676], [7.232, 5.38, 14.595], [3.76, 4.099, 22.104], [7.26, 4.098, 22.113], [7.33, 1.635, 19.834], [2.016, 6.586, 23.877], [1.738, 7.785, 19.627], [0.257, 4.102, 22.116], [7.257, 2.625, 23.499], [5.217, 9.745, 15.907], [9.392, 7.74, 19.314], [9.007, 6.585, 23.884], [3.638, 6.767, 19.754], [8.7, 3.766, 17.873], [7.691, 1.041, 15.078], [6.965, 8.456, 19.136], [2.094, 5.328, 20.24], [2.011, 3.778, 23.925], [7.262, 1.373, 21.913], [3.609, 1.583, 19.746], [3.766, 6.628, 21.918], [0.25, 1.376, 21.918], [3.192, 4.896, 14.087], [5.51, 5.217, 22.401], [0.255, 9.348, 22.119], [7.261, 6.626, 21.922], [5.537, 5.857, 20.003], [3.756, 9.348, 22.112], [9.006, 3.777, 23.933], [8.54, 9.438, 18.458], [2.15, 4.218, 18.298], [3.759, 7.879, 23.505], [2.153, 9.437, 18.521], [0.257, 7.881, 23.512], [9.008, 5.218, 22.408], [8.981, 5.391, 20.363], [5.509, 1.334, 23.865], [7.258, 7.878, 23.509], [3.757, 1.373, 21.913], [8.922, 0.148, 20.287], [7.26, 9.345, 22.114], [5.509, 6.584, 23.878], [4.328, 8.117, 16.607], [0.256, 2.63, 23.503], [5.466, 0.839, 20.178], [5.509, 10.461, 22.396], [0.26, 6.628, 21.927], [9.006, 9.029, 23.937], [2.006, 10.465, 22.401], [5.505, 3.776, 23.925], [7.454, 6.659, 19.694], [8.663, 8.716, 16.627], [7.359, 0.618, 18.118], [7.083, 3.382, 16.628], [2.006, 1.338, 23.869], [9.006, 10.465, 22.402], [7.679, 6.933, 15.859], [2.011, 5.218, 22.403], [4.099, 3.151, 18.585], [9.004, 1.335, 23.876], [9.276, 2.563, 19.414], [2.074, 4.1, 16.351], [1.632, 1.08, 13.42], [6.274, 10.014, 14.08], [7.126, 8.072, 14.305], [0.234, 8.563, 15.397], [4.029, 8.393, 18.658], [9.586, 2.429, 16.594], [1.688, 2.551, 19.391], [2.043, 0.159, 20.299], [5.449, 1.383, 16.846], [5.584, 4.711, 17.709], [4.692, 3.616, 15.849], [5.616, 3.777, 12.671], [5.871, 6.426, 12.931], [3.481, 0.478, 18.102], [6.844, 3.294, 14.479], [2.364, 9.646, 13.107], [10.133, 5.071, 13.68], [7.792, 5.689, 17.895], [2.683, 2.274, 14.677], [8.738, 5.72, 11.979]]}, "structure_after_r2SCAN": {"cell_angstrom": [10.5, 10.5, 29.0], "elements": "O Si O Si O O Si Si O Si O Si O O O O Si O O O O Si Si O O O Si O O O O O Si O O O O Si O O O O Si O O Si Si Si O O O Si O O Si O O O O O O Si Si O O O O O Si Si Si Si O O O O O Hf O Hf O Hf O O O O Hf O O O Hf O O O Hf Hf O O O O O Hf O O O Hf O O O O O Hf Hf Hf Hf Hf Hf O O Hf O O O O Hf Hf O Hf O O Hf O Hf O O O O Hf Hf Hf O O O O Tm Tm O La O O O O La Tm O O La O Tm O La O O O", "tags": "11000111100000111010100001100110101010001001010000001100100111111111110012121112111122121221121111122122122212211212212221221212222211112212121111111111111111111111", "positions_angstrom": [[1.253, 6.71, 14.172], [6.966, 1.203, 10.44], [5.775, 4.204, 5.324], [0.482, 7.724, 5.968], [7.397, 4.171, 7.334], [2.558, 3.628, 9.774], [4.892, 2.266, 12.464], [2.781, 6.324, 13.957], [8.338, 1.366, 11.388], [7.151, 4.893, 5.887], [1.87, 5.605, 8.203], [2.647, 4.184, 8.213], [4.549, 8.046, 6.225], [10.038, 4.964, 7.199], [6.946, 2.449, 9.406], [7.534, 5.216, 9.656], [6.49, 6.455, 9.535], [0.224, 9.252, 5.423], [7.545, 7.732, 9.546], [6.677, 8.81, 7.338], [5.644, 1.32, 11.344], [1.114, 0.074, 5.876], [10.056, 5.0, 5.568], [2.691, 8.866, 8.129], [0.391, 0.531, 7.244], [1.371, 4.366, 12.124], [2.039, 3.225, 11.264], [0.072, 7.45, 7.543], [1.223, 1.496, 5.095], [10.118, 5.937, 9.678], [9.044, 2.871, 14.08], [8.544, 4.627, 5.063], [2.867, 9.717, 9.472], [0.797, 4.043, 5.087], [0.731, 1.985, 11.518], [3.434, 2.932, 5.379], [5.526, 6.506, 10.773], [5.918, 7.465, 6.856], [4.088, 4.281, 7.478], [10.306, 6.548, 5.085], [3.825, 7.055, 14.949], [8.363, 1.619, 7.429], [0.286, 5.98, 8.224], [9.426, 3.611, 10.55], [2.669, 10.062, 5.929], [9.216, 1.599, 15.13], [9.507, 0.617, 8.051], [7.537, 9.067, 8.684], [5.611, 6.534, 8.149], [2.092, 7.518, 5.916], [8.942, 9.605, 8.156], [4.738, 3.371, 6.282], [6.946, 10.285, 9.643], [9.965, 1.206, 9.462], [7.131, 2.637, 7.819], [1.788, 3.089, 7.341], [3.272, 6.95, 12.522], [5.706, 2.26, 7.052], [6.842, 6.506, 5.919], [10.379, 0.54, 14.604], [2.708, 0.72, 9.606], [9.72, 2.063, 10.78], [3.131, 3.552, 15.26], [9.57, 6.448, 15.45], [3.259, 2.347, 12.046], [4.961, 8.91, 12.707], [5.267, 1.45, 13.847], [3.174, 8.736, 10.678], [3.437, 8.591, 12.296], [8.921, 5.167, 10.483], [1.808, 2.898, 5.703], [3.081, 8.616, 6.563], [0.166, 4.847, 18.327], [1.965, 8.977, 23.953], [5.768, 6.693, 16.828], [5.465, 8.975, 23.949], [3.489, 5.648, 18.074], [0.163, 6.264, 19.794], [6.885, 3.29, 19.091], [3.716, 2.578, 23.515], [0.189, 10.16, 18.354], [0.168, 1.12, 19.786], [2.174, 8.573, 16.69], [7.241, 5.26, 14.626], [3.718, 4.047, 22.124], [7.217, 4.046, 22.134], [7.292, 1.537, 19.845], [1.974, 6.534, 23.898], [1.704, 7.697, 19.635], [0.214, 4.05, 22.137], [7.214, 2.573, 23.52], [5.18, 9.622, 15.89], [9.36, 7.648, 19.309], [8.964, 6.533, 23.905], [3.6, 6.678, 19.758], [8.664, 3.644, 17.858], [7.686, 0.94, 15.044], [6.939, 8.362, 19.156], [2.053, 5.248, 20.266], [1.968, 3.726, 23.945], [7.219, 1.321, 21.934], [3.571, 1.498, 19.766], [3.723, 6.575, 21.939], [0.207, 1.324, 21.939], [3.124, 4.743, 14.123], [5.468, 5.164, 22.422], [0.212, 9.296, 22.14], [7.218, 6.574, 21.943], [5.499, 5.77, 20.023], [3.714, 9.295, 22.133], [8.963, 3.724, 23.953], [8.507, 9.342, 18.46], [2.111, 4.121, 18.331], [3.716, 7.826, 23.526], [2.126, 9.344, 18.53], [0.215, 7.829, 23.533], [8.965, 5.165, 22.429], [8.948, 5.317, 20.393], [5.466, 1.281, 23.885], [7.215, 7.826, 23.529], [3.714, 1.32, 21.934], [8.883, 0.062, 20.309], [7.217, 9.293, 22.135], [5.466, 6.531, 23.899], [4.301, 7.996, 16.611], [0.213, 2.577, 23.523], [5.428, 0.74, 20.218], [5.466, 10.409, 22.416], [0.217, 6.576, 21.948], [8.963, 8.977, 23.957], [1.963, 10.413, 22.422], [5.462, 3.723, 23.946], [7.418, 6.562, 19.692], [8.644, 8.608, 16.643], [7.31, 0.516, 18.135], [7.035, 3.265, 16.643], [1.963, 1.285, 23.89], [8.963, 10.413, 22.423], [7.663, 6.826, 15.876], [1.968, 5.166, 22.423], [4.067, 3.071, 18.638], [8.961, 1.282, 23.896], [9.246, 2.444, 19.387], [2.043, 3.941, 16.396], [1.652, 0.972, 13.363], [6.267, 9.906, 14.069], [7.119, 7.962, 14.315], [0.224, 8.459, 15.384], [3.995, 8.297, 18.663], [9.555, 2.318, 16.57], [1.651, 2.456, 19.424], [2.01, 0.067, 20.318], [5.392, 1.251, 16.848], [5.549, 4.593, 17.73], [4.65, 3.486, 15.876], [5.599, 3.703, 12.686], [5.91, 6.32, 12.917], [3.462, 0.39, 18.128], [6.832, 3.176, 14.486], [2.343, 9.497, 13.1], [10.083, 4.993, 13.647], [7.768, 5.577, 17.9], [2.662, 2.117, 14.716], [8.688, 5.735, 11.966]]}, "notes_on_the_results": {"known_limit": "Where our DFT code holds a lanthanide's 4f shell in the core, it uses pslibrary's PAW files with an added f projector. That projector was set by agreement with VASP, so a repeat in VASP isn't wholly independent. "}, "run_times": ["melt and quench of 2 cells with the learned potential PET-MAD, 64 runs (164 atoms): 2,121 to 5,505 s each on 4 vCPUs (AMD EPYC, Intel Xeon).", "r²SCAN relaxation in our DFT code, 128 runs (164 atoms): 119 to 1,366 s each on 16 vCPUs (AMD EPYC, Intel Xeon).", "HSE06 single point in our DFT code, 4 runs (164 atoms): 464 to 1,400 s each on 16 vCPUs (AMD EPYC, Intel Xeon)."]}